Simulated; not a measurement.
{"formula": "Pd2Ge", "space_group": "P-62m", "property": "shifts of the vibrations at Γ with pressure", "method": {"name": "harmonic modes at Γ, from force constants by perturbation theory in r²SCAN, in cells with 2% less and more volume, with the shape and atoms relaxed", "program": "The DFT code, with our own scripts for the modes and their slopes", "known_error": "In our only test on a metal, Sb, the slope was nearly twice the measured one, while in 14 insulators without moments, half of 62 measured slopes, all under 10 cm⁻¹ per GPa, were met within 0.4."}, "notes": ["A Grüneisen parameter is −d ln ν/d ln V, and a slope is that times the frequency over the bulk modulus, both at zero pressure and 0 K.", "In our tests, two codes' Grüneisen parameters differed by up to 0.15 for lines above 170 cm⁻¹, and mostly by up to 0.4 for those from 90 to 150, and none under 90 was compared. For a line near 90 cm⁻¹ that pressure softens fast, they were −5.9 and −4.4.", "The k-points can move a metal's low modes far: in our tests a denser mesh raised one by half in one metal, and made a large imaginary one real in another."], "caution": "Some of these results are doubtful; see the notes after them.", "structure": {"cell": {"a": 6.672, "c": 3.512}, "sites": [["Pd", "3f", 0.393, 0, 0], ["Pd", "3g", 0.7328, 0, 0.5], ["Ge", "1a", 0, 0, 0], ["Ge", "2d", "1/3", "2/3", 0.5]], "relaxed_in": "r²SCAN", "starting_structure": "a calculated one from the Materials Project"}, "values": {"highest_mode_slope_cm-1_per_GPa": 3.1, "highest_mode_gruneisen_parameter": 2.19, "least_gruneisen_parameter_of_modes_from_50_cm-1": 1.5, "modes": [{"frequency_cm-1": 54, "symmetry": "A2′", "allowed_in": "neither Raman nor infrared", "gruneisen_parameter": 5.7, "slope_cm-1_per_GPa": 1.9, "kinetic_energy_and_motion": "Pd 100%"}, {"frequency_cm-1": 77, "symmetry": "A2″", "allowed_in": "infrared", "gruneisen_parameter": 4.5, "slope_cm-1_per_GPa": 2.1, "kinetic_energy_and_motion": "Ge 84%, Pd 16%; stretches Pd–Ge"}, {"frequency_cm-1": 80, "symmetry": "E′", "allowed_in": "Raman and infrared", "gruneisen_parameter": 4.6, "slope_cm-1_per_GPa": 2.2, "kinetic_energy_and_motion": "Pd 95%"}, {"frequency_cm-1": 85, "symmetry": "A1″", "allowed_in": "neither Raman nor infrared", "gruneisen_parameter": 4.2, "slope_cm-1_per_GPa": 2.2, "kinetic_energy_and_motion": "Ge 100%; stretches Pd–Ge"}, {"frequency_cm-1": 108, "symmetry": "A1′", "allowed_in": "Raman", "gruneisen_parameter": 2.2, "slope_cm-1_per_GPa": 1.4, "kinetic_energy_and_motion": "Pd 100%"}, {"frequency_cm-1": 115, "symmetry": "E′", "allowed_in": "Raman and infrared", "gruneisen_parameter": 1.5, "slope_cm-1_per_GPa": 1.0, "kinetic_energy_and_motion": "Pd 68%, Ge 32%"}, {"frequency_cm-1": 117, "symmetry": "E″", "allowed_in": "Raman", "gruneisen_parameter": 3.0, "slope_cm-1_per_GPa": 2.1, "kinetic_energy_and_motion": "Pd 100%"}, {"frequency_cm-1": 137, "symmetry": "E″", "allowed_in": "Raman", "gruneisen_parameter": 2.4, "slope_cm-1_per_GPa": 1.9, "kinetic_energy_and_motion": "Pd 100%"}, {"frequency_cm-1": 150, "symmetry": "A2″", "allowed_in": "infrared", "gruneisen_parameter": 2.6, "slope_cm-1_per_GPa": 2.3, "kinetic_energy_and_motion": "Pd 81%, Ge 19%"}, {"frequency_cm-1": 159, "symmetry": "E′", "allowed_in": "Raman and infrared", "gruneisen_parameter": 2.5, "slope_cm-1_per_GPa": 2.4, "kinetic_energy_and_motion": "Pd 78%, Ge 22%"}, {"frequency_cm-1": 168, "symmetry": "A2′", "allowed_in": "neither Raman nor infrared", "gruneisen_parameter": 2.2, "slope_cm-1_per_GPa": 2.3, "kinetic_energy_and_motion": "Pd 100%"}, {"frequency_cm-1": 189, "symmetry": "A1′", "allowed_in": "Raman", "gruneisen_parameter": 2.39, "slope_cm-1_per_GPa": 2.7, "kinetic_energy_and_motion": "Pd 100%"}, {"frequency_cm-1": 209, "symmetry": "E′", "allowed_in": "Raman and infrared", "gruneisen_parameter": 2.09, "slope_cm-1_per_GPa": 2.6, "kinetic_energy_and_motion": "Ge 89%; stretches Pd–Ge"}, {"frequency_cm-1": 218, "symmetry": "E′", "allowed_in": "Raman and infrared", "gruneisen_parameter": 2.01, "slope_cm-1_per_GPa": 2.6, "kinetic_energy_and_motion": "Ge 60%, Pd 40%; stretches Pd–Ge"}, {"frequency_cm-1": 233, "symmetry": "E′", "allowed_in": "Raman and infrared", "gruneisen_parameter": 2.03, "slope_cm-1_per_GPa": 2.9, "kinetic_energy_and_motion": "Ge 67%, Pd 33%; stretches Pd–Ge"}, {"frequency_cm-1": 236, "symmetry": "A2″", "allowed_in": "infrared", "gruneisen_parameter": 2.19, "slope_cm-1_per_GPa": 3.1, "kinetic_energy_and_motion": "Ge 72%, Pd 28%; stretches Pd–Ge"}], "bulk_modulus_GPa": 166, "percent_change_of_axes_for_1_percent_of_volume": {"a": 0.2, "c": 0.59}}, "ground_state": {"method": "r²SCAN", "program": "dft", "energy_above_hull_meV_per_atom": 0, "magnetic_order": "none"}, "notes_on_the_results": {"notes": ["If it's really a metal, free electrons largely hide the infrared lines.", "A separate calculation of its harmonic spectrum, by frozen waves, found no imaginary mode at its own wavevectors.", "The remaining notes are on the crystal's structure and ground state.", "Learned potentials relaxed some other structures of this formula and put them higher, and DFT didn't calculate them, so one may still be lower."]}, "run_times": {"this_property": ["r²SCAN relaxation in a fixed cell, 7 runs (9 atoms, 896 k-points): from 10 s (1 step) to 57 s (3 steps) on 16 vCPUs, summing to 3.7 min.", "r²SCAN DFPT Γ-point phonons with their ground state, 3 runs (9 atoms, 896 k-points): 12 to 18 min each on 16 vCPUs (AMD EPYC), summing to 43 min.", "Together these used 13 vCPU-hours."]}}